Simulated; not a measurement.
{"property": "adsorption energy", "adsorbate": "AlCl3", "adsorbate_name": "aluminium trichloride", "adsorbate_formula": "AlCl3", "surface": "bare monoclinic ZrO₂(-111)", "series": ["Adsorption of the methylaluminium chlorides on bare monoclinic ZrO₂(-111), changing the number of Cl", "Adsorption of compounds of Al on bare monoclinic ZrO₂(-111), changing the ligands", "Adsorption of the compounds MCl3 on bare monoclinic ZrO₂(-111), changing the central atom M", "Adsorption of AlCl3 on bare oxides, changing the oxide", "Adsorption of AlCl3 on monoclinic ZrO₂(-111), changing how the surface is ended"], "definition": "The energy of the slab with one adsorbate, less those of the relaxed clean slab and the free adsorbate, so that a negative one means binding. It has no zero-point, thermal or spin–orbit term.", "method": "Plane-wave PAW DFT, with a dipole correction and Gaussian smearing of 0.01 eV, extrapolated to none. r²SCAN+rVV10 relaxed the slabs at a cutoff of 570 eV with the Γ point. rev-vdW-DF2, RPBE-D3, HSE06-D3 and ωB97M-V are self-consistent single points on those structures, at 510 eV (570 for ωB97M-V). D3 is the dftd3 library's, with zero damping for RPBE and Becke–Johnson damping for HSE06. The free adsorbate is in a box, at Γ. The DFT code's cutoffs are the middle of a smooth edge, and its single points have its search for lower electronic states. The slab's runs have no spin, and that with the adsorbate was tested for a magnetic state.", "slab": "The slab was cut from the bulk crystal, with 3 trilayers, of which the lowest is held. Its back is bare and relaxed. Its cell has 72 O and 36 Zr, and one adsorbate on one side, which is 0.75 per nm².", "search": "The learned potential PET-MAD with D3 and another learned potential proposed poses from 208 starts and 72 further moves. DFT took a few steps in 12 trials, and went on to relax 6. The search was for the whole molecule, and didn't look for its reactions, whose products may lie much lower. Starts were put in contact, so a barrier may lie between the gas and a structure here.", "known_errors": "Against 25 measured energies of small molecules on bare MgO, TiO₂ and ZnO, r²SCAN+rVV10 passed our check. It missed them by 0.12 eV on average (20% of their mean), always binding too strongly, and changes between like cases by 0.08 eV (23%). The other methods' errors in the energies were 9% in rev-vdW-DF2, 17% in RPBE-D3, 24% in HSE06-D3 and 19% in ωB97M-V. None of those adsorbates had Al or Cl, so this case counts as unchecked. In 76 adsorptions of molecules on silicon and, less often, its oxide and nitride, mostly weak ones, the mean differences from our values corrected to CCSD(T) were 8% (0.05 eV) for r²SCAN+rVV10, 10% for rev-vdW-DF2, 12% for ωB97M-V, 15% for RPBE-D3 and 17% for HSE06-D3. In 70 random cases, two searches that were at least as thorough as this one differed by over 0.05 eV in five (by up to 1.2 eV, or about 50%), and in a sixth only one of them found a minimum with the molecule whole. So a lower structure is missed in a few per cent or more. In 25 cases, 1.3 to 2 times the area moved the energy by 0.02 eV on average (1%), and 0.19 at most. In 27 cases on nine crystalline faces, a slab half as thick again moved it by 0.01 eV on average (1%) and 0.08 at most, but on rutile TiO₂(110) the thickness moved it by up to 0.3 eV (12%).", "notes": ["The energies count from a single molecule, but its vapour can be largely dimers or larger clusters, from which it would bind less strongly."], "adsorption_energy_eV": {"r²SCAN+rVV10": -3.5, "rev-vdW-DF2": -3.09, "RPBE-D3": -2.88, "HSE06-D3": -3.73, "ωB97M-V": -3.61}, "agreement": "The 5 functionals agree on the sign. They span 0.85 eV, or 24% of r²SCAN+rVV10's value.", "the_same_from_half_of_Al2Cl6_eV": {"r²SCAN+rVV10": -2.79, "rev-vdW-DF2": -2.46, "RPBE-D3": -2.31, "HSE06-D3": -3.02, "ωB97M-V": -2.93}, "lower_product_from_another_start": {"about": "So in r²SCAN+rVV10 the whole adsorbate is at best metastable. The barrier to this wasn't calculated and may be high, and other products may lie lower.", "binding": "It is split into AlCl2 (bonded to the surface's O and Zr) and Cl (bonded to the surface's Zr). Within the adsorbate 1 Al–Cl bond opened. Within the slab 1 Zr–O bond opened.", "energy_from_the_same_zero_eV": {"r²SCAN+rVV10": -3.55, "rev-vdW-DF2": -3.08, "RPBE-D3": -2.82, "HSE06-D3": -3.79, "ωB97M-V": -3.7}}, "log10_of_the_desorption_rate_per_s": {"about": "Only an estimate, which takes the binding energy for the barrier. Its prefactor of 1e16 per second is assumed, and could be off by two or three powers of ten. Each 0.1 eV of error in the energy is about another, and r²SCAN+rVV10 mostly binds too strongly, so the true rate is probably higher, and may lie outside the range. A reaction may come first.", "150 °C": {"r²SCAN+rVV10": -26, "range_over_the_functionals": [-28, -18]}, "300 °C": {"r²SCAN+rVV10": -15, "range_over_the_functionals": [-17, -9]}}, "in_r²SCAN+rVV10": {"geometry": {"about": "A bond here is a distance within 0.4 Å of the sum of two covalent radii, or 0.3 Å with H.", "binding": "Its Al is bonded to 1 O of the surface; 2 of its Cl are each bonded to 1 Zr of the surface.", "bonds_to_the_surface": {"adsorbate Al (which had bonds to 3 Cl) to surface O (which had bonds to 2 Zr)": {"ang": [1.74], "bond_index_ICOBI": [0.61]}, "adsorbate Cl (which had bonds to 1 Al) to surface Zr (which had bonds to 6 O)": {"ang": [2.79, 2.81], "bond_index_ICOBI": [0.31, 0.29]}}, "height_of_its_lowest_Cl_over_the_outermost_O_ang": 1.57, "its_most_changed_bonds_free_and_adsorbed_ang": {"Al–Cl": [[2.066, 2.204], [2.066, 2.198], [2.066, 2.095]]}, "angles_free_and_adsorbed_deg": {"at its bonded Al": [[120.0, 120.0, 120.0], [108.8, 109.9, 114.5]]}, "largest_move_in_the_slab_but_for_H_ang": {"O": 0.18}, "shortest_distance_to_its_periodic_images_ang": 8.71}, "parts_of_the_energy_eV": {"straining_the_slab": 0.8, "straining_the_adsorbate": 0.92, "joining_the_two_in_those_shapes": -5.22}, "rVV10's_term_within_the_whole_eV": -0.4, "bader_charges_e": {"net_on_the_adsorbate's_atoms": 0.07, "at_its_closest_bonds_before_and_after": {"adsorbate Al (which had bonds to 3 Cl)": [2.44, 2.5], "surface O (which had bonds to 2 Zr)": [-1.21, -1.49], "adsorbate Cl (which had bonds to 1 Al)": [-0.81, -0.8], "surface Zr (which had bonds to 6 O)": [2.65, 2.68]}}, "dipole_of_the_free_adsorbate_debye": 0.0, "shift_of_the_vacuum_level_on_adsorption_eV": 0.79, "vibrations": {"about": "Harmonic and unscaled. The slab is fixed but for atoms bonded to the adsorbate (unless 6.5 or more times as heavy as their partner), so some modes are partly the slab's. The zero-point change is with all of it fixed. The adsorbed list has only modes with over 12% of their kinetic energy on the adsorbate, so it may lack the Al–O stretching against the surface, in which mostly the slab's lighter atom moves. Modes against the surface are rough, and those under 100 cm⁻¹ aren't listed.", "free_per_cm": [626, 624, 385, 200, 146, 145], "adsorbed_per_cm": [806, 551, 468, 435, 420, 331, 272, 250, 236, 216, 176, 161, 153, 136], "change_of_zero_point_energy_on_adsorption_eV": 0.04}, "other_relaxed_structures": [{"binding": "Its Al is bonded to 1 O of the surface; 2 of its Cl are each bonded to 1 Zr of the surface.", "closest_bonds": ["adsorbate Al (which had bonds to 3 Cl) to surface O (which had bonds to 2 Zr), 1.73 Å", "adsorbate Cl (which had bonds to 1 Al) to surface Zr (which had bonds to 6 O), 2.82 Å"], "energy_from_the_same_zero_eV": -3.47}, {"binding": "Its Al is bonded to 1 O of the surface; 3 of its Cl are each bonded to 1 Zr of the surface.", "closest_bonds": ["adsorbate Al (which had bonds to 3 Cl) to surface O (which had bonds to 3 Zr), 1.75 Å", "adsorbate Cl (which had bonds to 1 Al) to surface Zr (which had bonds to 6 O), 2.85 Å"], "energy_from_the_same_zero_eV": -3.16}], "structure": {"about": "In Å, from the slab's nearest atom, with z along the outward normal.", "cell_ang": [[11.97, 0.0, 0.0], [-4.981, 11.115, 0.0], [0.0, 0.0, 30.0]], "adsorbate": ["Al -0.50 -0.52 1.58", "Cl -2.10 0.97 1.80", "Cl 0.97 -0.45 3.07", "Cl -1.37 -2.55 1.54"], "nearest_atoms_of_the_slab": ["O 0.00 0.00 0.00", "Zr -1.64 1.10 -0.94", "Zr -2.17 -2.91 -1.13", "O -2.75 -0.84 -0.69", "O -0.13 -2.34 -1.36", "O -2.71 2.98 -0.56", "O -0.91 -4.69 -0.99", "O -3.37 -4.50 -0.50", "Zr 1.13 -0.73 -1.60", "O -0.25 2.68 -0.93"]}}, "orbital_levels_from_the_vacuum_eV": {"about": "A thin slab's edges differ from a thick crystal's, and may be those of either face. An empty level within 1.2 eV of the vacuum is left out.", "r²SCAN+rVV10": {"clean_slab_over_the_whole_zone": {"highest_filled": -6.85, "lowest_empty": -2.74}, "free_adsorbate": {"highest_filled": -8.32, "lowest_empty": -1.8}, "with_the_adsorbate_on_the_mesh": {"highest_filled": -7.67, "lowest_empty": -3.5, "shares_of_those_on_the_adsorbate": [0.0, 0.0]}}, "HSE06": {"clean_slab_over_the_whole_zone": {"highest_filled": -7.54, "lowest_empty": -2.34}, "free_adsorbate": {"highest_filled": -9.01, "lowest_empty": -1.85}, "with_the_adsorbate_on_the_mesh": {"highest_filled": -8.38, "lowest_empty": -3.12, "shares_of_those_on_the_adsorbate": [0.0, 0.0]}}}, "runs_below": "They are those on the slab with its adsorbate, and any that ran out of memory. The references' had like inputs, and are left out with their warnings. The first steps were stopped after six on purpose, which the DFT code can call a failure.", "run_times": ["relaxations with a learned potential, and not DFT, 2 runs (112 atoms): 1 to 11 s each on one shared H100.", "anneals by molecular dynamics, and relaxations with a learned potential, and not DFT (112 atoms): 16 s on one shared H100.", "search for poses with the learned potential PET-MAD-S 1.6.0 and D3 (112 atoms): 992 s on 16 vCPUs (AMD EPYC).", "r²SCAN+rVV10 first steps from several poses in the DFT code, 4 runs (112 atoms): 128 to 329 s each on 8 vCPUs (AMD EPYC).", "r²SCAN+rVV10 relaxation (112 atoms): 82 s on 8 vCPUs (AMD EPYC).", "r²SCAN+rVV10 forces at displaced structures, for vibrations, in the DFT code (112 atoms): 1,093 s on 8 vCPUs (AMD EPYC).", "r²SCAN+rVV10 single point, 4 runs (112 atoms): 144 to 287 s each on 8 vCPUs (AMD EPYC).", "rev-vdW-DF2 and RPBE single points, 2 runs (112 atoms): 36 to 47 s each on 8 vCPUs (AMD EPYC).", "HSE06 single point (112 atoms): 16 s on one H100.", "ωB97M-V single point (112 atoms): 33 s on one H100.", "HSE06 single point (112 atoms): 22 s on one H200.", "ωB97M-V single point (112 atoms): 32 s on one H200."]}